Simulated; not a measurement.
{"formula": "Sr3CrO5", "space_group": "I4/mcm", "property": "effective masses", "method": {"name": "r²SCAN+U without spin–orbit coupling or phonons, as the bare bands' conductivity masses, averaged over each edge's carriers at 300 K", "program": "The DFT code and BoltzTraP2 26.3.1"}, "notes": ["A carrier's mass is the harmonic mean over directions.", "The distance to the next band is the least at one k-point, among the states within 0.1 eV of the edge.", "The moments are held in their order, which a real crystal may have lost at 300 K. Another order, even of nearly the same energy, can halve or double a heavy mass.", "These masses can depend strongly on the U, and with the same U two codes differed by a quarter in one of our tests. Real carriers in such a crystal may hop as small polarons, which are left out.", "Coordinates of k are in the reciprocal axes of the conventional cell.", "The remaining notes are on the crystal's structure and ground state.", "In our tests on oxides, the gap in r²SCAN with a U missed measured ones by 0.5 eV on average, and was about as often too wide as too narrow.", "r²SCAN+U can choose the wrong magnetic order, or give one to a crystal that really has none."], "caution": "Some of these results are doubtful; see the notes after them.", "structure": {"cell": {"a": 6.862, "c": 11.295}, "sites": [["Sr", "4a", 0, 0, 0.25], ["Sr", "8h", 0.1786, 0.6786, 0], ["Cr", "4b", 0, 0.5, 0.25], ["O", "4c", 0, 0, 0], ["O", "16l", 0.1416, 0.6416, 0.3474]], "relaxed_in": "r²SCAN+U (U = 1 eV on Cr)", "starting_structure": "a guess, made by putting other elements into another crystal's structure, and relaxing or resizing it with learned potentials"}, "values": {"electron_mass_mₑ": 2.8, "electron_masses_by_direction_mₑ": {"in the ab plane": 5.0, "along c": 1.5}, "electron_density_of_states_mass_mₑ": 2.9, "effective_density_of_conduction_states_at_300_K_per_cm3": 1.2e+20, "conduction_bottom_at": "zone-boundary point k = (0, 0, 1)", "distance_to_the_next_conduction_band_of_its_spin_eV": 0.62, "hole_mass_mₑ": 25, "hole_masses_by_direction_mₑ": {"in the ab plane": 22, "along c": 39}, "hole_density_of_states_mass_mₑ": 26, "effective_density_of_valence_states_at_300_K_per_cm3": 3.3e+21, "valence_top_at": "zone-boundary point k = (0.5, 0.5, 0.5)", "distance_to_the_next_valence_band_of_its_spin_eV": 0.0}, "ground_state": {"method": "r²SCAN+U", "program": "dft", "energy_above_hull_meV_per_atom": 30, "magnetic_order": "antiferromagnetic", "kind_of_order_is_decided_in_this_method": false}, "notes_on_the_results": {"notes": ["The gap of these bands, 1.95 eV, is well under HSE06's, 3.31, but HSE06 can overstate the gaps of such compounds, so either may be the nearer.", "The remaining notes are on the crystal's structure and ground state.", "The magnetic order is undecided, since the lowest states are too close to rank with confidence.", "The gap depends on the order: in r²SCAN+U and on the same k-points, another state, with a net moment of 2.0 μB per formula unit, has a gap that is 0.34 eV narrower."], "on_the_method": {"known_error": "We have no test on magnets or on bands as narrow as its holes', whose masses depend strongly on the functional and the U, and whose real carriers often hop as small polarons."}}, "run_times": {"this_property": ["r²SCAN+U single point with band energies, 5 runs (18 atoms, 144 k-points, spin-polarised): from 29 s (bands at 13 k-points) to 3.4 min (bands at 320 k-points) on 16 vCPUs, summing to 7.3 min.", "r²SCAN+U single point with band energies (18 atoms, 144 k-points, bands at 1 k-point, spin-polarised): 84 s on 4 vCPUs (Intel Xeon).", "BoltzTraP2, band interpolation and Boltzmann transport (18 atoms, 6 bands, 151 irreducible k-points): 5 s on 4 vCPUs (AMD EPYC).", "Together these used 2.1 vCPU-hours."]}}